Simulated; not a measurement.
{"formula": "Rb6AmO6", "space_group": "R-3", "property": "band gap", "method": {"name": "HSE06, without phonons or spin–orbit coupling", "program": "our DFT code", "known_error": "We have no test on such magnets, and in our tests on four magnetic dioxides of actinides HSE06 missed the measured gap by 0.3 eV on average."}, "notes": ["With americium this gap may depend on the code: in our one test, of its diiodide, VASP's was 0.4 eV narrower than our DFT code's.", "Spin–orbit coupling, which is left out, splits a partly filled f shell, and may change this gap markedly.", "Coordinates of k are in the reciprocal axes of the conventional cell.", "The remaining notes are on the crystal's structure and ground state.", "Nearly all the compounds of Am from which the hull is built are copies of like elements' compounds, so a missing competing phase is likelier than usual.", "A partly filled 5f shell has several states in r²SCAN, and a calculation can end in one that is up to 0.1 eV per atom above the lowest, with another gap and another ranking of the magnetic orders. In our tests against measurement, r²SCAN bound trivalent americium too weakly, by about 0.8 eV for each Am atom, and tetravalent by 0.4. So it can make americium divalent where it really isn't.", "r²SCAN puts the filled 5f levels of americium too high and the empty ones too low, so the real gap may be much wider than r²SCAN's, as it was by 1.5 to 2 eV in our tests of three dioxides.", "r²SCAN can choose the wrong magnetic order, or give one to a crystal that really has none."], "caution": "The crystal's structure or ground state is in some doubt; see the notes after the results.", "values": {"band_gap_eV": 2.14, "gap_type": "direct", "valence_top_at": "zone-boundary point k = (0.5, 0.5, 0)", "conduction_bottom_at": "zone-boundary point k = (0.5, 0.5, 0)", "least_direct_gap_eV": 2.14, "band_gap_with_spin_orbit_eV": null}, "structure": {"cell": {"a": 10.466, "c": 8.835}, "sites": [["Rb", "18f", 0.0473, 0.2549, 0.6661], ["Am", "3a", 0, 0, 0], ["O", "18f", 0.0343, 0.1791, 0.1379]], "relaxed_in": "r²SCAN", "starting_structure": "a guess, made by putting other elements into another crystal's structure, with its cell estimated from like compounds, by learned potentials and a fit to DFT's volumes"}, "ground_state": {"method": "r²SCAN", "program": "our DFT code", "energy_above_hull_meV_per_atom": 0, "band_gap_eV": 0.49, "band_gap_with_spin_orbit_eV": 0.53, "magnetic_order": "ferromagnetic", "kind_of_order_is_decided_in_this_method": false}, "notes_on_the_results": {"notes": ["Both edges belong to the majority spin.", "HSE06 with spin–orbit coupling isn't set up here for magnets. The change that the coupling makes in r²SCAN would leave a gap of 2.18 eV, but what it does to this partly filled shell there needn't hold in HSE06.", "The remaining notes are on the crystal's structure and ground state.", "The ground state's moments on americium are the spins alone, without the orbital moments that spin–orbit coupling brings. The real moments on americium, and their order, may be quite different, or they may vanish.", "The magnetic order is undecided, since the lowest states are too close to rank with confidence.", "A distortion to a lower symmetry strains the crystal by up to 0.3% and shifts atoms by up to 0.03 Å, which is averaged out in the structure that is given."]}, "run_times": {"this_property": ["Our DFT code, HSE06 single point with band energies, 2 runs (13 atoms, 3×3×3 k-mesh, spin-polarised): 4.1 min (bands at 1 k-point) and 7.0 min (bands at 8 k-points) on 16 vCPUs (Intel Xeon).", "Our DFT code, PBEsol+U single point, 2 runs (13 atoms, 18 k-points, spin-polarised): 15 to 24 s each on 4 vCPUs (Intel Xeon).", "Our DFT code, PBEsol+U search for the lowest filling of the orbitals (13 atoms, 18 k-points, spin-polarised, light settings): 34 s on 4 vCPUs (Intel Xeon).", "Our DFT code, HSE06 single point (13 atoms, 3×3×3 k-mesh, spin-polarised): 4.8 min on 16 vCPUs (Intel Xeon).", "Together these used 4.3 vCPU-hours."]}}